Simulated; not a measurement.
{"formula": "CdZnS2", "space_group": "Pmc2_1", "property": "point defect", "of": {"defect": "Al on Zn's site"}, "method": {"name": "HSE06 supercell at one k-point, with the atoms held where r²SCAN left them after a search in PBEsol, and corrected for its size", "program": "VASP 6.6.1, with our DFT code for the band gap and the permittivities, and pydefect 0.10.1 for the correction", "known_error": "Twenty donors' levels were 0.13 eV from measured ones on average, but the eight deeper than 0.1 eV were 0.3 off and the worst 1.2."}, "notes": ["Charges from +1 to −1 were calculated, in a supercell of 48 atoms whose images lie 9.5 Å apart. There, at one mean-value k-point, away from Γ, VASP relaxed eleven defect structures with PBEsol, and then, with r²SCAN, the best at each charge that the defect held. A relaxation stops, often at its first step in the second functional, once it is predicted to gain under 4 meV more in the first or 8 meV in the second, and that gain is counted. One that runs out of steps may have up to 50 meV left. The size correction (after Kumagai and Oba) uses a static permittivity of 8.6 to 9.1 by axis.", "Only the nearest neighbours are listed, so longer bonds may be left out.", "The remaining notes are on the crystal's structure and ground state.", "The gap in r²SCAN is typically 20 to 30% too narrow, by our tests."], "caution": "Some of these results are doubtful; see the notes after them.", "values": {"host_band_gap_eV": 2.62, "stable_charges": [1, 0], "transition_levels": [{"charges": "+1/0", "above_valence_band_eV": 2.58, "below_conduction_band_eV": 0.03, "kind": "shallow donor"}]}, "structure": {"cell": {"a": 3.951, "b": 6.937, "c": 6.516}, "sites": [["Cd", "2a", 0, 0.1718, 0], ["Zn", "2b", 0.5, 0.338, 0.4961], ["S", "2a", 0, 0.1803, 0.3903], ["S", "2b", 0.5, 0.3533, 0.8548]], "relaxed_in": "r²SCAN", "starting_structure": "a calculated one from the Alexandria database"}, "ground_state": {"method": "r²SCAN", "program": "our DFT code", "energy_above_hull_meV_per_atom": 13, "magnetic_order": "none"}, "notes_on_the_results": {"notes": ["VASP then ran HSE06 on two of the defect's structures and on the perfect cell, with the atoms held. Those are the states that were stable in r²SCAN or might become so, and the hybrid hasn't tested any other charge. The valence-band top is the perfect cell's highest level, moved by r²SCAN's step from its k-point to the true top, and the gap of 2.6 eV is HSE06's by our DFT code.", "As the Fermi level rises through the gap, the defect's charge goes from +1 to 0. (+1/0) is shallow: no deeper state of its electron was found, and a hydrogen-like model with a calculated band mass of 0.19 free-electron masses binds it by roughly 0.033 eV. No negative state was found to be stable in the gap.", "Counting from the valence-band top, the study from r²SCAN's energies, in the same gap, has (+1/0) shallow, about 0.033 eV from the conduction-band bottom by a hydrogen-like model.", "At a charge of +1, it has 4 S at 2.27 to 2.30 Å, where Zn had 4 S at 2.33 to 2.36 Å.", "In HSE06 some of the charge is in a band at a charge of 0, so that state is left out.", "At a charge of −1 the extra electrons spread widely from each of the search's usual starting structures that settled in PBEsol, whose conduction band lies too low. So four distorted starting structures were relaxed again at a k-point where that band lies 1.10 eV higher. The lowest structure that kept those electrons localised was relaxed in r²SCAN at the usual k-point, and kept them there too.", "These further numbers aren't settled. A state at a charge of 0 isn't counted, since some of the charge is in a band. If it is counted, then by HSE06's own states, at +1 and 0, (+1/0) lies 0.58 eV inside the conduction band. The energy of so spread an electron depends on the cell. At its one k-point, the perfect crystal's lowest empty level lies 0.95 eV above the conduction-band bottom, and the electron gains up to 0.12 eV by exchange with itself.", "A shallow level's depth isn't the hybrid's own, since the model takes its mass and permittivity from the study in r²SCAN. HSE06 often makes so wide a gap too narrow, by a few tenths of an eV or, in the widest, by over 2 eV, so levels may lie further from one edge or both than is given, and one just inside the true gap may be missed.", "Another form of this crystal is 5 meV per atom lower, so this one may be unstable to a distortion that this supercell can't hold."]}, "run_times": {"this_property": ["Our DFT code, r²SCAN single point (8 atoms, 54 k-points): 10 s on 4 vCPUs (AMD EPYC).", "Our DFT code, HSE06 single point (8 atoms, 54 k-points): 39 s on 16 vCPUs (AMD EPYC).", "Our DFT code, r²SCAN single point with band energies (8 atoms, 108 k-points, bands at 4 k-points): 12 s on 4 vCPUs (AMD EPYC).", "Our DFT code, r²SCAN DFPT Γ-point phonons, permittivity and Born charges with their ground state (8 atoms, 90 k-points, further k-points of its own for the field's response): 36 s on 16 vCPUs (AMD EPYC).", "pydefect, finite-size charge corrections, 12 runs: 2 to 3 s each on 4 vCPUs (Intel Xeon), summing to 25 s.", "Its runs, timed or not, include those on the perfect crystal, and the semilocal search for the defect's structures."]}}